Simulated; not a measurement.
{"formula": "LaNi12B6", "space_group": "Cmc2_1", "property": "sound speeds, the Debye temperature, and rough estimates of the thermal conductivity", "method": {"name": "Christoffel's equation for sound, starting from the crystal as relaxed in rev-vdW-DF2", "program": "VASP 6.6.1", "in_general": "The elastic constants, from strained cells in the ground state's own method, give the speeds and the Debye temperature. Cahill's model gives the conductivity of a glass, and Slack's formula a rough one for the crystal, with no scattering calculated and the anharmonicity guessed from Poisson's ratio. In our test on 51 measured crystals, with r²SCAN's elastic constants, Slack's was typically off by a factor of 2.6, either way. The ground state's own program gives the stresses. Our own scripts fit the elastic constants to them, and apply the published formulas."}, "values": {"longitudinal_sound_speed_of_a_polycrystal_in_km/s": null, "shear_sound_speed_of_a_polycrystal_in_km/s": null, "Debye_mean_of_the_sound_speeds_in_km/s": null, "highest_sound_speed_in_any_direction_in_km/s": null, "lowest_sound_speed_in_any_direction_in_km/s": null, "acoustic_impedance_of_a_polycrystal_in_MRayl": null, "Debye_temperature_from_the_elastic_constants_in_K": null, "least_lattice_thermal_conductivity_at_300_K_by_Cahill's_model_in_W/(m_K)": null, "lattice_thermal_conductivity_at_300_K_by_Slack's_formula_in_W/(m_K)": null}, "structure": {"cell": {"a": 9.571, "b": 7.378, "c": 11.039}, "sites": [["La", "4a", 0, 0.1676, -0.0004], ["Ni", "4a", 0, 0.2219, 0.4001], ["Ni", "4a", 0, 0.4313, 0.5837], ["Ni", "8b", 0.1331, 0.0125, 0.244], ["Ni", "8b", 0.1326, 0.3281, 0.7647], ["Ni", "8b", 0.1321, 0.3415, 0.2249], ["Ni", "8b", 0.1819, 0.1885, 0.5627], ["Ni", "8b", 0.1906, 0.4657, 0.4327], ["B", "4a", 0, 0.1647, 0.6669], ["B", "4a", 0, 0.4853, 0.3385], ["B", "8b", 0.2059, 0.1919, 0.3781], ["B", "8b", 0.2135, 0.4634, 0.6139]], "relaxed_in": "rev-vdW-DF2", "starting_structure": "a measured one from the Crystallography Open Database"}, "notes_on_the_results": {"notes": ["Sound, from the elastic constants by VASP's rev-vdW-DF2: not settled, since a strained cell's calculation failed."]}, "run_times": {"this_calculation": ["The learned potential PET-OMat, finite-difference Hessian to precondition DFT's relaxation, 2 runs (38 atoms): 31 s each on 4 vCPUs (Intel Xeon).", "VASP, rev-vdW-DF2 relaxation in a fixed cell for the elastic constants (38 atoms, 600 k-points, 5 steps): 6.8 h on 32 vCPUs (AMD EPYC).", "VASP, rev-vdW-DF2 relaxation in a fixed cell for the elastic constants, unfinished (38 atoms, 600 k-points): 10 h on 32 vCPUs (AMD EPYC).", "Together these used 551 vCPU-hours."]}}